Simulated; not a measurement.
{"series": "Loss of CO from Ru(CO)3Z (Z neutral) as a neutral molecule, in the gas", "what_changes": "the ligand Z, which stays", "about": "These values are gathered from the members' own records, and the series may have further members that aren't given here. A pair of members is compared in the methods that have both. The methods disagree on it if two put it in opposite orders, each by more than any stated margin, and it's otherwise too close to tell if one is within that margin. Signs are counted likewise. A percentage is null where the mean size is within the margin. Agreement between methods doesn't show that they're right.", "quantities": [{"quantity": "the reaction's enthalpy at 298 K, in kJ/mol", "methods_and_checks": ["Single points, in Gaussian bases, on PBE0-D3(BJ) structures, with shared vibrational and spin–orbit terms. CCSD(T) is in a triple-zeta basis, with MP2's correction to quadruple zeta. A member may never have been made. The check that follows covers only the members that are marked as within it. On 25 measured binding enthalpies of neutral ligands (mostly CO on transition metals, and amines and ethers on group 13), ωB97M-V is off by a mean of 13 kJ/mol (12%), and misses the marks that were set beforehand."], "members": [{"member": "Ru(cod)(CO)3 (Z = cod, 1,5-cyclooctadiene)", "note": "It's within the check.", "ωB97M-V": 134.8, "PBE0-D3(BJ)": 149.3, "r²SCAN-D4": 149.2, "ωB97M(2)": 143.8, "CCSD(T)": 132.3}, {"member": "Ru(chd)(CO)3 (Z = chd, 1,3-cyclohexadiene)", "note": "It's within the check.", "ωB97M-V": 158.8, "PBE0-D3(BJ)": 177.6, "r²SCAN-D4": 182.0, "ωB97M(2)": 172.9, "CCSD(T)": 161.9}, {"member": "Ru(C4H6)(CO)3 (Z = C4H6, butadiene)", "note": "It's within the check.", "ωB97M-V": 159.5, "PBE0-D3(BJ)": 178.6, "r²SCAN-D4": 183.2, "ωB97M(2)": 174.8, "CCSD(T)": 163.7}, {"member": "Ru(dmbd)(CO)3 (Z = dmbd, 2,3-dimethylbutadiene)", "note": "It's within the check.", "ωB97M-V": 163.2, "PBE0-D3(BJ)": 181.5, "r²SCAN-D4": 186.3, "ωB97M(2)": 178.0, "CCSD(T)": 167.0}, {"member": "Ru(CO)4 (Z = CO, carbonyl)", "note": "It's within the check.", "ωB97M-V": 157.5, "PBE0-D3(BJ)": 178.1, "r²SCAN-D4": 184.9, "ωB97M(2)": 171.1, "CCSD(T)": 162.2}, {"member": "Ru(CO)3(tBu-dad) (Z = tBu-dad, 1,4-di-tert-butyl-1,4-diazabutadiene)", "note": "It's within the check. Without the double hybrid the functionals' values of the reaction energy still span 59 kJ/mol, and no CCSD(T) decides between them. The DFT code warned of Ru(CO)3(tBu-dad) in r²SCAN-D4 (changed spin), so that method's value is less sure. The methods disagree on the spin of Ru(CO)2(tBu-dad): the broken-symmetry singlet (a mixture of spins, with ⟨S²⟩ = 0.84 in ωB97M-V) is lower in r²SCAN-D4 and ωB97M(2). Every value is for the triplet. ", "ωB97M-V": 119.5, "PBE0-D3(BJ)": 154.5, "r²SCAN-D4": 179.0, "ωB97M(2)": 173.8}], "agreement": {"margin": 4.0, "all methods": {"on_each_member's_sign": {"agree": 6, "disagree": 0}, "on_each_pair's_order": {"agree": 5, "disagree": 1, "too_close_to_tell": 9}}, "PBE0-D3(BJ) against ωB97M-V": {"on_each_member's_sign": {"agree": 6, "disagree": 0}, "on_each_pair's_order": {"agree": 8, "disagree": 1, "too_close_to_tell": 6}, "mean_difference": 21.0, "mean_absolute_difference_as_percent_of_the_mean_size": 14.1, "mean_absolute_difference_in_changes_between_members_as_percent_of_their_mean_size": 37.3}, "r²SCAN-D4 against ωB97M-V": {"on_each_member's_sign": {"agree": 6, "disagree": 0}, "on_each_pair's_order": {"agree": 8, "disagree": 1, "too_close_to_tell": 6}, "mean_difference": 28.5, "mean_absolute_difference_as_percent_of_the_mean_size": 19.2, "mean_absolute_difference_in_changes_between_members_as_percent_of_their_mean_size": 81.3}, "ωB97M(2) against ωB97M-V": {"on_each_member's_sign": {"agree": 6, "disagree": 0}, "on_each_pair's_order": {"agree": 7, "disagree": 1, "too_close_to_tell": 7}, "mean_difference": 20.2, "mean_absolute_difference_as_percent_of_the_mean_size": 13.6, "mean_absolute_difference_in_changes_between_members_as_percent_of_their_mean_size": 79.0}, "CCSD(T) against ωB97M-V": {"on_each_member's_sign": {"agree": 5, "disagree": 0}, "on_each_pair's_order": {"agree": 6, "disagree": 0, "too_close_to_tell": 4}, "mean_difference": 2.66, "mean_absolute_difference_as_percent_of_the_mean_size": 2.4, "mean_absolute_difference_in_changes_between_members_as_percent_of_their_mean_size": 26.4}}}, {"quantity": "the length of the bond that breaks, in Å", "methods_and_checks": ["Relaxed in PBE0-D3(BJ), in the DFT code. On 33 measured gas-phase bond lengths, PBE0-D3(BJ) is off by a mean of 0.009 Å (0.5%), and passes the marks that were set beforehand."], "members": [{"member": "Ru(cod)(CO)3 (Z = cod, 1,5-cyclooctadiene)", "PBE0-D3(BJ)": 1.922}, {"member": "Ru(chd)(CO)3 (Z = chd, 1,3-cyclohexadiene)", "PBE0-D3(BJ)": 1.915}, {"member": "Ru(C4H6)(CO)3 (Z = C4H6, butadiene)", "PBE0-D3(BJ)": 1.912}, {"member": "Ru(dmbd)(CO)3 (Z = dmbd, 2,3-dimethylbutadiene)", "PBE0-D3(BJ)": 1.912}, {"member": "Ru(CO)4 (Z = CO, carbonyl)", "PBE0-D3(BJ)": 1.939}, {"member": "Ru(CO)3(tBu-dad) (Z = tBu-dad, 1,4-di-tert-butyl-1,4-diazabutadiene)", "PBE0-D3(BJ)": 1.887}]}]}